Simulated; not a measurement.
{"formula": "RbLu(SeO3)2", "space_group": "P6_3mc", "property": "band gap", "method": {"name": "HSE06, without phonons or spin–orbit coupling, but for the values that name the coupling", "program": "dft"}, "notes": ["HSE06's band edges were sought on its k-mesh, at points where the ground state's bands lie at or near their edges, and where its own levels pointed to a narrower gap. So a place that symmetry doesn't fix is usually taken from those bands, and is only rough.", "Coordinates of k are in the reciprocal axes of the conventional cell."], "values": {"band_gap_eV": 6.26, "gap_type": "indirect", "valence_top_at": "Γ", "conduction_bottom_at": "near k = (0.38, 0, 0)", "least_direct_gap_eV": 6.35, "least_direct_gap_at": "near k = (0.38, 0, 0)", "band_gap_with_spin_orbit_eV": 6.19}, "structure": {"cell": {"a": 5.765, "c": 12.327}, "sites": [["Rb", "2b", "1/3", "2/3", 0], ["Lu", "2b", "1/3", "2/3", 0.3094], ["Se", "2a", 0, 0, 0.3512], ["Se", "2b", "1/3", "2/3", 0.65], ["O", "6c", 0.1523, 0.8477, 0.4142], ["O", "6c", 0.4862, 0.5138, 0.7096]], "relaxed_in": "r²SCAN", "starting_structure": "a guess, made by putting other elements into another crystal's structure, and relaxing or resizing it with learned potentials"}, "ground_state": {"method": "r²SCAN", "program": "dft", "energy_above_hull_meV_per_atom": 0, "band_gap_eV": 5.19, "magnetic_order": "none"}, "notes_on_the_results": {"notes": ["The gap with spin–orbit coupling is HSE06's, less the 0.07 eV that the coupling takes from the gap in r²SCAN on this structure."], "on_the_method": {"known_error": "In our tests on 19 crystals other than halides to which it gave over 6 eV, HSE06 missed the measured gap, mostly an edge of absorption, by 0.65 eV on average, and was usually too narrow."}}, "run_times": {"this_property": ["HSE06 single point with band energies (20 atoms, 32 k-points, bands at 4 k-points): 43 s on 16 vCPUs (Intel Xeon).", "r²SCAN+SOC single point with band energies (20 atoms, 32 k-points, with a search for the band edges over many further k-points): 92 s on 16 vCPUs (Intel Xeon).", "Together these used 36 vCPU-minutes.", "Of these, the runs added for a study of the band edges with spin–orbit coupling (methods run: r²SCAN+SOC) used 25 vCPU-minutes.", "A calculation may also rest on runs that weren't added for it."]}}